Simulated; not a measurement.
{"formula": "ZnP4O11", "space_group": "P2_1/c", "property": "orbital make-up of the electronic states", "method": {"name": "r²SCAN, with Löwdin's projections of the states", "program": "our DFT code", "known_error": "In our tests on 61 crystals, our DFT code and VASP agreed within 0.05 eV on a centre and 1 point on a share nine times in ten, but another choice of orbitals often changes a share by 10 to 60% of itself, and typically moves a centre by 0.1 eV, or by 0.3 for an early metal's d and 0.7 for a metal's p."}, "notes": ["Our DFT code projects the states on free atoms' orbitals, made orthogonal by Löwdin's method, and our own script averages over energy, so counts and shares are approximate.", "A shell's centre is the mean energy of the middle 80% of its filled states, over all its element's atoms, and its marks are the means around their 10% and 90% points. Its count includes its share of the bonds, so a formally empty shell has one too.", "In our tests against measurement (in arXiv:1505.05245 and arXiv:2007.11150), r²SCAN put the d states of Zn and Cd 1.6 to 3.2 eV too high.", "Energies are from the valence-band top, and states are counted down to −12 eV, or −17 for Zn 3d. A shell may have gaps between its marks, so its centre is a mean and needn't be a level. Weight in a distant band can pull a mark far out, and the centre too.", "The shares of the highest filled and the lowest empty state are means over any states that are degenerate with them. Those within 0.3 eV can differ, since a flatter band nearby can outweigh that state.", "The remaining notes are on the crystal's structure and ground state.", "The gap in r²SCAN is typically 20 to 30% too narrow, by our tests."], "caution": "Some of these results are doubtful; see the notes after them.", "values": {"filled_shells": {"Zn 3d": {"electrons_per_atom": 10.0, "centre_eV": -2.76, "lower_mark_eV": -4.6, "upper_mark_eV": -0.8}, "P 3p": {"electrons_per_atom": 1.1, "centre_eV": -6.0, "lower_mark_eV": -10.1, "upper_mark_eV": -1.6}, "O 2p": {"electrons_per_atom": 4.9, "centre_eV": -3.18, "lower_mark_eV": -7.6, "upper_mark_eV": -0.6}}, "shares_within_0.3_eV_of_the_valence_band_top_percent": {"O 2p": 80, "Zn 3d": 15, "P 3p": 2, "the rest": 3}, "shares_within_0.3_eV_of_the_conduction_band_bottom_percent": {"O 2p": 8, "P 3p": 1, "the rest": 91}, "shares_of_the_highest_filled_state_percent": {"O 2p": 87, "Zn 3d": 8, "P 3p": 2, "the rest": 3}, "shares_of_the_lowest_empty_state_percent": {"O 2p": 7, "the rest": 93}}, "structure": {"cell": {"a": 5.328, "b": 22.305, "c": 7.438, "beta": 110.21}, "sites": [["Zn", "4e", 0.006, 0.114, 0.3694], ["P", "4e", 0.3058, 0.072, 0.8105], ["P", "4e", 0.321, 0.6784, 0.5544], ["P", "4e", 0.3884, 0.6953, 0.9685], ["P", "4e", 0.3996, 0.0356, 0.2062], ["O", "4e", 0.0703, 0.0756, 0.6371], ["O", "4e", 0.0845, 0.6551, 0.4036], ["O", "4e", 0.1763, 0.6839, 0.0494], ["O", "4e", 0.214, 0.0448, 0.3108], ["O", "4e", 0.229, 0.0455, 0.9789], ["O", "4e", 0.2506, 0.6939, 0.736], ["O", "4e", 0.3416, 0.5663, 0.2509], ["O", "4e", 0.3601, 0.1615, 0.4777], ["O", "4e", 0.4272, 0.1359, 0.881], ["O", "4e", 0.4462, 0.5367, 0.7027], ["O", "4e", 0.4621, 0.7339, 0.5013]], "relaxed_in": "r²SCAN", "starting_structure": "a measured one from the Crystallography Open Database"}, "ground_state": {"method": "r²SCAN", "program": "our DFT code", "energy_above_hull_meV_per_atom": 0, "magnetic_order": "none"}, "notes_on_the_results": {"notes": ["What a shell has below the lowest energy that is counted, as in the 2s bands of N, O and F, is left out, so its count can be short. That limit may run through a band here, so the marks and centres of P 3p may depend on it.", "The rest of the states lies in shells that aren't named, such as most elements' outer s, or in no orbital, as between the atoms. At the conduction-band bottom it is so large that the named shells are a poor description. Most metals' empty p shells aren't projected on, so their neighbours' counts and shares take in part of that weight."]}, "run_times": {"this_property": ["Our DFT code, r²SCAN single point with density of states (64 atoms, 60 k-points, 264-point k-mesh for the density of states): 3.8 min on 16 vCPUs (AMD EPYC)."]}}